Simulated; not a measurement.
{"formula": "C19H14O4", "space_group": "P-1", "property": "relaxed structure and formation energy", "method": {"name": "r²SCAN+rVV10", "program": "dft", "known_error": "On molecular and organic crystals with hydrogen in our tests, none with a Hubbard U, it put 14 formation energies 0.1 eV per atom below their measured enthalpies, and made volumes 5% too small, on average. Its competing phases and elements may have used any of our builds. Put on one zero, their energies agreed within 0.13 meV per atom in nine of ten, but about one magnetic run in fifty ended in another state."}, "notes": ["The hull is built from a list of measured and predicted phases of these elements, in the same method. Most of those were relaxed by a learned potential and then loosely by DFT, which in a few left the potential's cell as it was.", "The formation energy leaves out zero-point energy, which matters with so much hydrogen.", "The cohesive energy is relative to free atoms, and not to free molecules.", "An organic compound can lie far above the hull and still keep, since its bonds change only over high barriers.", "The groups are judged by their atoms' distances, and leave out bonds to metals.", "A label such as C1 counts that element's sites, in the structure's order.", "The formation energy is relative to graphite, H₂ molecules and O₂ molecules.", "Our list of phases has no other structure of this formula, so none was compared.", "In a crystal of molecules, the gap in r²SCAN+rVV10 was typically 35 to 45% narrower than by G₀W₀ in our tests."], "structure": {"cell": {"a": 8.363, "b": 9.178, "c": 9.831, "alpha": 85.51, "beta": 81.93, "gamma": 66.48}, "sites": [["C", "2i", 0.015, 0.1602, 0.2891], ["C", "2i", 0.0356, 0.3001, 0.524], ["C", "2i", 0.0932, 0.7586, 0.4763], ["C", "2i", 0.1049, 0.8287, 0.5939], ["C", "2i", 0.142, 0.222, 0.2888], ["C", "2i", 0.1526, 0.2917, 0.406], ["C", "2i", 0.2003, 0.5168, 0.9378], ["C", "2i", 0.2251, 0.4217, 0.828], ["C", "2i", 0.2514, 0.7156, 0.059], ["C", "2i", 0.2534, 0.8777, 0.5926], ["C", "2i", 0.2535, 0.9748, 0.7086], ["C", "2i", 0.2873, 0.6197, 0.9357], ["C", "2i", 0.3192, 0.9434, 0.9591], ["C", "2i", 0.3583, 0.8139, 0.0687], ["C", "2i", 0.3452, 0.4231, 0.7145], ["C", "2i", 0.3805, 0.8884, 0.8158], ["C", "2i", 0.4026, 0.6236, 0.8181], ["C", "2i", 0.4162, 1.0029, 0.712], ["C", "2i", 0.4354, 0.5217, 0.7106], ["H", "2i", 0.008, 0.1077, 0.1964], ["H", "2i", 0.0433, 0.3538, 0.6159], ["H", "2i", 0.114, 0.5138, 0.03], ["H", "2i", 0.1284, 0.0617, 0.7522], ["H", "2i", 0.1852, 0.7518, 0.3855], ["H", "2i", 0.155, 0.344, 0.8327], ["H", "2i", 0.2316, 0.2159, 0.1965], ["H", "2i", 0.2525, 0.3392, 0.4047], ["H", "2i", 0.3256, 0.8655, 0.17], ["H", "2i", 0.3707, 0.3466, 0.6286], ["H", "2i", 0.4049, 0.1133, 0.7522], ["H", "2i", 0.4981, 0.7366, 0.0502], ["H", "2i", 0.4734, 0.4735, 0.3779], ["H", "2i", 0.4806, 0.0484, 0.3708], ["O", "2i", 0.1379, 0.7174, 0.1523], ["O", "2i", 0.2409, 0.0835, 0.9846], ["O", "2i", 0.3772, 0.836, 0.5016], ["O", "2i", 0.4878, 0.7261, 0.8007]], "relaxed_in": "r²SCAN+rVV10", "before_relaxation": {"source": "a measured one from the Crystallography Open Database", "space_group": "P-1", "cell": {"a": 8.567, "b": 9.5, "c": 9.95, "alpha": 85.1, "beta": 81.31, "gamma": 68.74}, "sites": [["C", "2i", 0.0103, 0.1673, 0.2918], ["C", "2i", 0.0355, 0.2983, 0.521], ["C", "2i", 0.0936, 0.7551, 0.4783], ["C", "2i", 0.1074, 0.8219, 0.5935], ["C", "2i", 0.1378, 0.2236, 0.2911], ["C", "2i", 0.1507, 0.2884, 0.4061], ["C", "2i", 0.2091, 0.5129, 0.9421], ["C", "2i", 0.2392, 0.4178, 0.8368], ["C", "2i", 0.2477, 0.7163, 0.058], ["C", "2i", 0.2545, 0.8702, 0.5913], ["C", "2i", 0.256, 0.9642, 0.7052], ["C", "2i", 0.2863, 0.6203, 0.937], ["C", "2i", 0.311, 0.9391, 0.955], ["C", "2i", 0.3451, 0.8186, 0.0656], ["C", "2i", 0.3536, 0.4246, 0.7246], ["C", "2i", 0.3722, 0.887, 0.8135], ["C", "2i", 0.3965, 0.6287, 0.8204], ["C", "2i", 0.4134, 0.996, 0.7091], ["C", "2i", 0.432, 0.529, 0.7169], ["H", "2i", 0.0031, 0.1217, 0.215], ["H", "2i", 0.0453, 0.3413, 0.5984], ["H", "2i", 0.1353, 0.5055, 0.0188], ["H", "2i", 0.1491, 0.0442, 0.736], ["H", "2i", 0.172, 0.7468, 0.4009], ["H", "2i", 0.1833, 0.3496, 0.841], ["H", "2i", 0.215, 0.2181, 0.2133], ["H", "2i", 0.2374, 0.3255, 0.4061], ["H", "2i", 0.313, 0.8653, 0.1534], ["H", "2i", 0.3776, 0.3585, 0.6542], ["H", "2i", 0.4013, 0.0943, 0.7394], ["H", "2i", 0.465, 0.7595, 0.0569], ["H", "2i", 0.4906, 0.4674, 0.3585], ["H", "2i", 0.4934, 0.0449, 0.362], ["O", "2i", 0.1394, 0.7125, 0.1495], ["O", "2i", 0.2358, 0.0712, 0.9784], ["O", "2i", 0.3733, 0.8324, 0.5017], ["O", "2i", 0.477, 0.7337, 0.8017]]}}, "values": {"formation_energy_eV_per_atom": -0.145, "energy_above_hull_meV_per_atom": 253, "cohesive_energy_eV_per_atom": 5.3, "band_gap_eV": 2.87, "gap_is_direct": true, "least_direct_gap_eV": 2.87, "density_g_per_cm3": 1.49, "volume_Å3_per_atom": 9.25, "magnetic_order": "none", "covalent_groups_of_non_metals_per_formula_unit": {"C19H14O4": 1}, "dimensions_of_bonding": 0, "is_polar": false, "nearest_neighbours_Å": {"C–H": 1.08, "C–O": 1.22, "C–C": 1.38}, "neighbours": {"C1, C2, C3, C5, C6, C7, C8, C15 and C19": "1 H at 1.08 Å and 2 C at 1.38 to 1.40 Å (C–C–C 119 to 122°)", "C4 and C12": "3 C at 1.40 to 1.48 Å", "C9, C10 and C13": "1 O at 1.22 Å and 2 C at 1.48 to 1.52 Å", "C11": "1 H at 1.08 Å and 3 C (1 at 1.49, 1 at 1.50 and 1 at 1.54 Å)", "C14 and C18": "2 H at 1.08 to 1.10 Å (111 to 117° apart) and 2 C at 1.49 to 1.52 Å (C–C–C 62 to 110°)", "C16": "1 O at 1.41 Å and 3 C (1 at 1.48, 1 at 1.49 and 1 at 1.54 Å)", "C17": "1 O at 1.38 Å and 2 C at 1.39 and 1.41 Å", "H1, H2, H3, H4, H5, H6, H7, H8, H9, H10, H11, H12, H13 and H14": "1 C at 1.08 to 1.10 Å", "O1, O2 and O3": "1 C at 1.22 Å", "O4": "2 C at 1.38 and 1.41 Å (116° apart)"}, "lowest_mixture_of_other_formulas": [{"formula": "C", "share_of_atoms": 0.473}, {"formula": "H2O", "space_group": "R-3", "share_of_atoms": 0.324, "formation_energy_eV_per_atom": -1.067, "structure_is_from": "the Materials Project"}, {"formula": "CH4", "space_group": "I-43m", "share_of_atoms": 0.203, "formation_energy_eV_per_atom": -0.258, "structure_is_from": "the Materials Project"}], "energy_above_that_mixture_meV_per_atom": 253}, "measured": ["Measured at an unlisted temperature: a = 8.567 Å, b = 9.500 Å, c = 9.950 Å, α = 85.10°, β = 81.31° and γ = 68.74° (Prakash and Samanta, Organic & biomolecular chemistry, 2023; COD 7159154). The relaxed volume is 8.2% smaller. In the measured cell, the relaxed fractional coordinates put every atom but H within 0.16 Å of its measured place, and every H within 0.31 Å. A measured place of H is often rough, above all where it was found with X-rays, which hardly see H and put it too near the atom that it is bonded to."], "notes_on_the_results": {"notes": ["DFT reaches this structure both by itself and after a learned potential has taken the relaxation's first steps. No distortion of lower symmetry was looked for, except any that an order of spins or orbitals brings, so the crystal may be unstable against one.", "Its volume ends 8% smaller than in the measured structure from which it began. The calculation leaves out thermal and zero-point expansion.", "The strongest bonds, judged by their lengths, form separate C₁₉H₁₄O₄ groups, and the shortest contact between those is H–H at 2.18 Å. Between atoms other than H it is C–O at 3.18 Å.", "No moments survive from a start with parallel spins.", "The band gap is direct, at the zone-boundary point k = (0, 0.5, 0.5). The valence bands are as high at a point near k = (0.03, 0.3, 0.26), to within 0.01 eV. Here k is in the reciprocal axes of the conventional cell."]}, "run_times": {"relaxation_and_ground_state": ["The learned potential PET-MAD, first guess at the structure, which DFT may not use (74 atoms): 49 s on 4 vCPUs (AMD EPYC).", "r²SCAN+rVV10 single point, 2 runs (74 atoms, 18 k-points, spin-polarised): 32 to 37 s each on 16 vCPUs (Intel Xeon).", "r²SCAN+rVV10 relaxation, 5 runs (74 atoms): from 11 s (18 k-points, 2 steps) to 1.8 min (18 k-points, 16 steps) on 16 vCPUs, summing to 3.8 min.", "r²SCAN+rVV10 single point with band energies, 2 runs (74 atoms, 18 k-points): 20 s (bands at 22 k-points) and 32 s (bands at 95 k-points) on 16 vCPUs.", "Together these used 97 vCPU-minutes."]}}